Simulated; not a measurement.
{"formula": "MnNi4Pt4", "space_group": "I4/mmm", "property": "orbital make-up of the electronic states", "method": {"name": "r²SCAN, with Löwdin's projections of the states", "program": "our DFT code", "known_error": "In our tests on 61 crystals, our DFT code and VASP agreed within 0.05 eV on a centre and 1 point on a share nine times in ten, but another choice of orbitals often changes a share by 10 to 60% of itself, and typically moves a centre by 0.1 eV, or by 0.3 for an early metal's d and 0.7 for a metal's p."}, "notes": ["Our DFT code projects the states on free atoms' orbitals, made orthogonal by Löwdin's method, and our own script averages over energy, so counts and shares are approximate.", "A shell's centre is the mean energy of the middle 80% of its filled states, over all its element's atoms, and its marks are the means around their 10% and 90% points. Its count includes its share of the bonds, so a formally empty shell has one too.", "Energies are from the Fermi level, and states are counted down to −12 eV. A shell may have gaps between its marks, so its centre is a mean and needn't be a level. Weight in a distant band can pull a mark far out, and the centre too.", "Densities of states are of both spins, and are converged to about 5%, except beside narrow peaks and in dips. Those at the Fermi level are averaged over about 0.1 eV, so beside a steep edge they take in its tail.", "The rest of the states lies in shells that aren't named, such as most elements' outer s, or in no orbital, as between the atoms. Most metals' empty p shells aren't projected on, so their neighbours' counts and shares take in part of that weight.", "These states are calculated without spin–orbit coupling, which would split Pt 5d.", "The remaining notes are on the crystal's structure and ground state.", "r²SCAN can give a metal moments that are too large, or that the real one lacks, and can choose the wrong order."], "structure": {"cell": {"a": 7.923, "c": 3.772}, "sites": [["Mn", "2a", 0, 0, 0], ["Ni", "8h", 0.336, 0.336, 0], ["Pt", "8i", 0.3213, 0, 0]], "relaxed_in": "r²SCAN", "starting_structure": "a calculated one from the Alexandria database"}, "values": {"filled_shells": {"Mn 3d": {"electrons_per_atom": 5.6, "centre_eV": -2.64, "lower_mark_eV": -4.9, "upper_mark_eV": -0.7}, "Ni 3d": {"electrons_per_atom": 8.7, "centre_eV": -2.02, "lower_mark_eV": -4.2, "upper_mark_eV": -0.6}, "Pt 5d": {"electrons_per_atom": 9.0, "centre_eV": -3.52, "lower_mark_eV": -5.9, "upper_mark_eV": -0.9}}, "states_at_the_fermi_level_per_eV_per_atom": 0.73, "mean_states_per_eV_per_atom_in_ranges_from_the_fermi_level": {"−1.5 to 0 eV": 1.66, "−0.3 to 0 eV": 0.86, "0 to 0.3 eV": 0.61, "0 to 1.5 eV": 0.51}, "shares_at_the_fermi_level_percent": {"Ni 3d": 56, "Pt 5d": 28, "Mn 3d": 5, "the rest": 12}, "states_at_the_fermi_level_per_eV_per_atom_of_its_element": {"Mn 3d": 0.32, "Ni 3d": 0.91, "Pt 5d": 0.45}}, "ground_state": {"method": "r²SCAN", "program": "our DFT code", "energy_above_hull_meV_per_atom": 34, "magnetic_order": "ferromagnetic"}, "notes_on_the_results": {"notes": ["Within 1.5 eV of the Fermi level the density of states, per eV and atom and averaged over about 0.1 eV, is highest (2.35) at −0.95 eV. Within 1.5 eV of the Fermi level it is lowest (0.22) at +1.40 eV."]}, "run_times": {"this_property": ["Our DFT code, r²SCAN single point with density of states (9 atoms, 10×10×10 k-mesh, 19×19×19 k-mesh for the density of states, spin-polarised): 93 s on 16 vCPUs (AMD EPYC)."]}}